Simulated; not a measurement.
{"formula": "SiP2", "space_group": "Pa-3", "property": "surface energy and work function", "of": {"face": "(1 1 0)", "terminations": ["half a plane of P, with P at 0.27 Å beneath it as cut", "half a plane of P, with Si2P2 at 0.88 Å beneath it as cut"]}, "method": {"name": "r²SCAN on a slab", "program": "dft", "known_error": "In our r²SCAN tests, work functions were 0.2 eV too low on average and up to 0.7 (37 faces of 16 crystals), and five elements' mean surface energies within 21% of measurement; compounds' are untested."}, "notes": ["The surface stress is rough: in our test on one face of a metal, it went from 0.8 to 1.9 N/m with the mesh and the thickness.", "The cut leaves half of one plane on each side, and a face that ends in a whole plane can have very different values.", "The cut breaks 16.2 Si–P (2.41 Å) and 1.1 P–P (2.15 Å) bonds per nm², for the two new faces together.", "The slab's two sides differ, so its energy and stress are their means, and any pair of numbers is in the order of the terminations.", "The slab is bare and stoichiometric. A learned potential (PET-OMat) chose its cut and starting positions, from which r²SCAN relaxed it, with its middle held. A reconstruction may have been missed, and no other thickness was tried.", "The remaining notes are on the crystal's structure and ground state.", "A real form can lie above another if it is made at high pressure or temperature. DFT can also misrank two forms, as r²SCAN puts rutile above anatase, and hcp Co above bcc."], "caution": "Some of these results are doubtful; see the notes after them.", "values": {"mean_surface_energy_J_per_m2": 0.99, "work_function_eV": [4.9, 5.09], "mean_tensile_surface_stress_averaged_over_directions_N_per_m": 1.5, "outer_atoms_move_out_from_slab_middle_A": [{"P": -0.04}, {"P": -0.01}]}, "structure": {"cell": {"a": 5.725}, "sites": [["Si", "4a", 0, 0, 0], ["P", "8c", 0.3914, 0.3914, 0.3914]], "relaxed_in": "r²SCAN", "starting_structure": "a measured one from the Crystallography Open Database", "slab": {"atoms": 72, "thickness_A": 12.1, "surface_cell": {"a": 8.1, "b": 11.45, "gamma": 90.0}}}, "ground_state": {"method": "r²SCAN", "program": "dft", "energy_above_hull_meV_per_atom": 14, "magnetic_order": "none"}, "notes_on_the_results": {"notes": ["Relaxing forms new P–P bonds of 2.26 Å in place of severed ones.", "It moves P atoms by up to 1.0 Å, so the values are of a face that has rearranged, and may no longer end as it was cut.", "Another cut of this face gives 0.99 J/m², as the mean of its two sides.", "Another cut of this face gives 1.12 J/m².", "The remaining notes are on the crystal's structure and ground state.", "The crystal lies 14 meV per atom above another structure of this formula, one from the Materials Project in space group Pbam, whose strongest bonds, judged by their lengths, form layers."]}, "run_times": {"this_property": ["The learned potential PET-OMat, first guess at the structure, which DFT may not use (12 atoms): 7 s on 4 vCPUs (AMD EPYC).", "The learned potential PET-OMat, screening and relaxations of candidate slabs, 4 runs: from 86 s (at most 112 atoms, 1 face) to 4.0 min (at most 112 atoms, 8 faces) on 16 vCPUs, summing to 8.4 min.", "r²SCAN relaxation in a fixed cell, 6 runs (cell with vacuum): from 24 s (24 atoms, 49 k-points, 5 steps) to 3.0 min (96 atoms, 15 k-points, 7 steps) on 16 vCPUs (AMD EPYC), summing to 8.3 min.", "r²SCAN single point, 10 runs: from 14 s (12 atoms, 1,200 k-points) to 2.6 min (96 atoms, 28 k-points, cell with vacuum) on 16 vCPUs (AMD EPYC), summing to 8.6 min.", "r²SCAN single point (12 atoms, 980 k-points): 46 s on 4 vCPUs (AMD EPYC).", "Together these used 6.8 vCPU-hours.", "These runs were for 6 cuts of its faces together."]}}